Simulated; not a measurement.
{"formula": "TiFePt2", "space_group": "I4/mmm", "property": "relaxed structure and formation energy", "method": {"name": "r²SCAN", "program": "our DFT code", "known_error": "On magnetic metals in our tests, it missed measured formation enthalpies by 0.08 eV per atom and volumes by 2% on average. Its competing phases and elements may have used any of our builds. Put on one zero, their energies agreed within 0.13 meV per atom in nine of ten, but about one magnetic run in fifty ended in another state."}, "notes": ["A learned potential took the relaxation's first steps, and DFT finished it. No distortion of lower symmetry was looked for, except any that an order of spins or orbitals brings, so the crystal may be unstable against one.", "The values with spin–orbit coupling rest on a further run, with no atom moved and the spins started along c. All the others leave it out. In our tests on six compounds, our DFT code and VASP differed by 0.01 eV per atom on average in the coupling's effect on the formation energy.", "The hull is built from a list of measured and predicted phases of these elements, in the same method. Most of those were relaxed by a learned potential and then loosely by DFT, which in a few left the potential's cell as it was.", "In our tests the cohesive energies of 22 transition metals missed by 0.4 eV per atom on average, and a compound carries its elements' errors in proportion.", "The states at the Fermi level are averaged over about 0.1 eV.", "The formation energy is relative to ω-Ti (lower in r²SCAN than its usual form), ferromagnetic bcc Fe and fcc Pt.", "r²SCAN puts the magnetic metals Cr, Fe and Co too low in energy beside many of their compounds, so one that has been made can seem unstable, most of all where that element is among its competing phases. In our tests, the formation energies of CoSb, Co₂P, Zr₂Co, HfCo₂, FeGe, FeSi and Cr₃Si lay about 0.1 to 0.2 eV per atom above measured ones, but those of Pt's alloys with Cr or Fe (CrPt₃, FePt, FePt₃ and Fe₃Pt) lay about as far below.", "r²SCAN can give a metal moments that are too large, or that the real one lacks, and can choose the wrong order."], "values": {"formation_energy_eV_per_atom": -0.775, "energy_above_hull_meV_per_atom": 0, "cohesive_energy_eV_per_atom": 5.95, "band_gap_eV": 0.0, "states_at_fermi_level_per_eV_per_atom": 0.53, "unenhanced_sommerfeld_coefficient_mJ_per_K2_per_mol_of_atoms": 1.24, "density_g_per_cm3": 14.19, "volume_Å3_per_atom": 14.44, "magnetic_order": "ferromagnetic", "kind_of_order_is_decided_in_this_method": true, "net_moment_μB_per_formula_unit": 2.68, "formation_energy_with_spin_orbit_eV_per_atom": -0.763, "band_gap_with_spin_orbit_eV": 0.0, "states_at_fermi_level_with_spin_orbit_per_eV_per_atom": 0.51, "dimensions_of_bonding": 3, "is_polar": false, "nearest_neighbours_Å": {"Fe–Pt": 2.73, "Ti–Pt": 2.73}, "neighbours": {"Ti": "8 Pt at 2.73 Å and 4 Fe at 2.75 Å [cuboctahedron]", "Fe": "8 Pt at 2.73 Å and 4 Ti at 2.75 Å [cuboctahedron]", "Pt": "4 Ti at 2.73 Å, 4 Fe at 2.73 Å and 4 Pt at 2.75 Å [cuboctahedron]"}, "shortest_distances_of_other_pairs_Å": {"Ti–Ti": 3.89, "Fe–Fe": 3.89}, "lowest_mixture_of_other_formulas": [{"formula": "Ti3Pt5", "space_group": "Ibam", "share_of_atoms": 0.6, "formation_energy_eV_per_atom": -1.021, "structure_is_from": "the Materials Project"}, {"formula": "Fe5Pt", "space_group": "Cmmm", "share_of_atoms": 0.3, "formation_energy_eV_per_atom": -0.16, "structure_is_from": "Alexandria"}, {"formula": "TiPt3", "space_group": "P6_3/mmc", "share_of_atoms": 0.1, "formation_energy_eV_per_atom": -0.919, "structure_is_from": "the Materials Project"}], "energy_above_that_mixture_meV_per_atom": -22}, "structure": {"cell": {"a": 3.887, "c": 7.648}, "sites": [["Ti", "2a", 0, 0, 0], ["Fe", "2b", 0, 0, 0.5], ["Pt", "4d", 0, 0.5, 0.25]], "relaxed_in": "r²SCAN", "before_relaxation": {"source": "a calculated one from the Alexandria database", "space_group": "I4/mmm", "cell": {"a": 3.827, "c": 7.749}, "sites": [["Ti", "2a", 0, 0, 0], ["Fe", "2b", 0, 0, 0.5], ["Pt", "4d", 0, 0.5, 0.25]]}}, "notes_on_the_results": {"notes": ["An estimate puts this formula's other structure higher. It rests on a stored DFT result in our DFT code's r²SCAN. The nearest is in space group P4/mmm, and is estimated to lie about 15 meV per atom higher.", "The relaxed crystal is itself among the listed phases, one from Alexandria."]}, "run_times": {"relaxation_and_ground_state": ["The learned potential PET-OMat, first guess at the structure, which DFT may not use (4 atoms): 11 s on 4 vCPUs (Intel Xeon).", "Our DFT code, r²SCAN single point, 2 runs (4 atoms, spin-polarised): 11 s (600 k-points, light settings) and 20 s (147 k-points) on 4 vCPUs (AMD EPYC).", "Our DFT code, r²SCAN relaxation, 2 runs (4 atoms, spin-polarised): 11 s (800 k-points, 5 steps) and 17 s (3,456 k-points, 4 steps) on 4 vCPUs (AMD EPYC 9R45).", "Our DFT code, r²SCAN single point, 6 runs: from 7 s (4 atoms, 600 k-points, light settings) to 27 s (8 atoms, 810 k-points, spin-polarised) on 4 vCPUs (AMD EPYC), summing to 84 s.", "Our DFT code, r²SCAN single point, 4 runs (spin-polarised, light settings): from 7 s (4 atoms, 1,024 k-points) to 47 s (16 atoms, 256 k-points) on 4 vCPUs, summing to 1.8 min.", "Our DFT code, r²SCAN relaxation, 3 runs (8 atoms, spin-polarised): from 12 s (384 k-points, 5 steps) to 17 s (375 k-points, 5 steps) on 16 vCPUs (AMD EPYC), summing to 44 s.", "Our DFT code, r²SCAN single point with band energies (4 atoms, 3,456 k-points, bands at 301 k-points, spin-polarised): 24 s on 4 vCPUs (Intel Xeon 6975P-C).", "Our DFT code, r²SCAN single point with density of states (4 atoms, 15×15×15 k-mesh, spin-polarised): 18 s on 4 vCPUs (Intel Xeon 6975P-C).", "Our DFT code, r²SCAN+SOC single point with density of states (4 atoms, 15×15×15 k-mesh): 2.1 min on 16 vCPUs (Intel Xeon).", "Together these used 66 vCPU-minutes."]}}